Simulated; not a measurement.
{"formula": "Rb3PaU2S6", "space_group": "C2/m", "property": "Bader charges", "method": {"name": "r²SCAN+rVV10, with Bader's analysis of the density", "program": "our DFT code", "known_error": "In our tests on over 100 crystals, our DFT code's and VASP's mean charges of an element differed by 0.01 e in the median, and by about 0.3 e at most, in perchlorates, where our DFT code's match a calculation with all the electrons."}, "notes": ["A Bader charge is not an oxidation state: in a salt it's usually smaller, and in an alloy it also counts how the atoms share the space.", "Our own script averages the atoms' charges, and gives any maximum of the density on a bond between two like atoms of a non-metal or metalloid to those atoms.", "Electrons between the atoms, as in an electride, count as an atom's unless the density has a maximum there.", "The values leave out spin–orbit coupling.", "The remaining notes are on the crystal's structure and ground state.", "Few compounds of Pa have been made, so a missing competing phase is likelier than usual.", "A partly filled 5f shell has several states in r²SCAN, and a calculation can end in one that is up to 0.1 eV per atom above the lowest, with another gap and another ranking of the magnetic orders.", "The ground state's moments on protactinium and uranium are the spins alone, without the orbital moments that spin–orbit coupling brings. The real moments on protactinium and uranium, and their order, may be quite different, or they may vanish.", "r²SCAN puts the filled 5f levels of protactinium and uranium too high and the empty ones too low, which can close a gap.", "r²SCAN+rVV10 can give a metal moments that are too large, or that the real one lacks, and can choose the wrong order."], "structure": {"cell": {"a": 7.033, "b": 12.183, "c": 8.089, "beta": 106.85}, "sites": [["Rb", "2a", 0, 0, 0], ["Rb", "4g", 0, 0.3319, 0], ["Pa", "2d", 0, 0.5, 0.5], ["U", "4h", 0, 0.1665, 0.5], ["S", "4i", 0.2395, 0, 0.7014], ["S", "8j", 0.2308, 0.3361, 0.7008]], "relaxed_in": "r²SCAN+rVV10", "starting_structure": "a calculated one from the Alexandria database"}, "values": {"mean_charges_e": {"Rb": 0.78, "Pa": 2.07, "U": 1.86, "S": -1.36}, "mean_basin_volumes_Å3": {"Rb": 27.1, "Pa": 21.2, "U": 21.8, "S": 30.9}}, "ground_state": {"method": "r²SCAN+rVV10", "program": "our DFT code", "energy_above_hull_meV_per_atom": 11, "magnetic_order": "antiferromagnetic"}, "notes_on_the_results": {"notes": ["The remaining notes are on the crystal's structure and ground state.", "Spin–orbit coupling takes the ground state's density of states at the Fermi level from 0.43 to 0.29 per eV per atom."]}, "run_times": {"this_property": ["Our DFT code, r²SCAN+rVV10 single point with Bader charges (24 atoms, 147 k-points, spin-polarised): 2.0 min on 16 vCPUs (AMD EPYC)."]}}